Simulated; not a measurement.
{"formula": "TiNbO4", "space_group": "C2/m", "property": "refractive index and optical absorption", "method": {"name": "r²SCAN+U by independent particles, moved to HSE06's gap, without excitons, local fields, phonons or spin–orbit coupling", "program": "dft", "known_error": "We have no test on magnets, and in our tests on 54 other crystals with direct gaps over 1.2 eV, it missed the refractive index measured below the gap by 3% on average."}, "notes": ["In a magnet one shift for all transitions is crude, and those within an ion's own shell, which colour many such crystals, are missing. Its magnetic order, with its orbitals, has less symmetry than the given structure, and so adds to any difference between polarisations. Domains, or warmth, would average that part out.", "HSE06 can hold up moments and open a false gap in a compound that is really a metal, as many with one d electron or a mixed valence are.", "The onsets share the error of HSE06's gap. In our tests on seven magnetic oxides of Ti or V, HSE06's gap was 0.9 to 2.2 eV wider than the measured one.", "The remaining notes are on the crystal's structure and ground state.", "r²SCAN+U can choose the wrong magnetic order, or give one to a crystal that really has none.", "A U can give moments to a compound with one d electron that really has none, as it does the metal SrVO₃, and VO₂, whose ions really pair."], "structure": {"cell": {"a": 12.516, "b": 3.92, "c": 6.696, "beta": 106.3}, "sites": [["Ti", "4i", 0.202, 0, 0.3055], ["Nb", "4i", 0.1031, 0, 0.7236], ["O", "4i", 0.0536, 0, 0.362], ["O", "4i", 0.1375, 0, 0.0056], ["O", "4i", 0.2524, 0, 0.6403], ["O", "4i", 0.3688, 0, 0.3023]], "relaxed_in": "r²SCAN+U (U = 1.4 eV on Ti)", "starting_structure": "a calculated one from the Alexandria database"}, "values": {"refractive_index_at_long_wavelengths": 2.33, "electronic_permittivity": 5.45, "refractive_index_at_589_nm": 2.56, "refractive_index_at_589_nm_by_polarisation": {"at 35° from c": 2.24, "at 9° from b": 2.41, "at 51° from a": 2.98}, "birefringence_at_long_wavelengths": 0.199, "birefringence_at_589_nm": 0.737, "abbe_number": null, "onset_of_direct_absorption_at_1_per_μm_eV": 1.57, "onset_above_band_gap_eV": 0.09, "onset_of_direct_absorption_at_10_per_μm_eV": 1.83, "direct_absorption_at_589_nm_per_μm": 13, "efficiency_of_an_ideal_solar_cell_0.5_μm_thick_by_direct_absorption_percent": 28.5}, "ground_state": {"method": "r²SCAN+U", "program": "dft", "energy_above_hull_meV_per_atom": 0, "magnetic_order": "antiferromagnetic"}, "notes_on_the_results": {"notes": ["Every transition is moved up by 0.68 eV, which makes the least direct gap 1.56 eV, as in HSE06. The band gap in HSE06 is 1.48 eV, and without phonons nothing is absorbed between the two.", "The transition across r²SCAN+U's least direct gap is weak: its Kane energy 2|p|²/m is 0.07 eV, as a mean over polarisations. No transition at that point up to 3.0 eV higher has a mean Kane energy of 1 eV.", "Some polarisation reaches 1 per μm at 1.56 eV, and at 1.73 eV all of them do, a spread of 0.17 eV. The first polarisation lies at 19° from c and the last at 51° from a, 78° apart.", "Up to 9 eV, the mean ε₂, smoothed, has peaks of 3.3 at 2.2 eV and 7.6 at 6.3 eV.", "Light of 589 nm lies above the direct gap, so the index there is the real part of a complex one, which we haven't tested and which can change fast with the wavelength. The mean index doesn't rise from 656 nm to 486, where it is 2.65 and 2.00, so it has no Abbe number.", "Sunlight (AM1.5G) offers 29.8 mA/cm² above the band gap of 1.48 eV, of which a film 500 nm thick on a mirror, with no reflection at its front, absorbs 26.4 by direct transitions. With only the radiative loss of a perfect absorber with that gap, a film's efficiency would be 28.5%."]}, "run_times": {"this_property": ["HSE06 single point with band energies (24 atoms, 24 k-points, bands at 7 k-points, spin-polarised): 64 s on 16 vCPUs (AMD EPYC).", "r²SCAN+U single point with independent-particle optics, 2 runs (24 atoms, 144 k-points, spin-polarised): 69 s (1 k-point for the optics, 71 empty bands) and 34 min (110 empty bands) on 16 vCPUs (AMD EPYC).", "Together these used 9.7 vCPU-hours."]}}